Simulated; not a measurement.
{"formula": "Hg0.114Mg0.886Te", "space_group": "F-43m", "property": "random alloy", "of": {"alloy": "Hg1-xMgxTe", "x": 0.886}, "method": {"name": "r²SCAN+rVV10 on a special quasirandom cell of 70 atoms, at 0 K and without the entropy of mixing; the gap is HSE06's without spin–orbit coupling, self-consistent on one k-point, plus what a dense mesh adds in the end members, and with degenerate band edges averaged", "program": "The DFT code, and icet 4.0 for the arrangement", "known_error": "In our tests on 14 alloys of tetrahedral semiconductors, the gap (with spin–orbit coupling, where that was calculated) was on average 0.2 eV narrower than the measured one (mostly at low temperature); and six alloys' interaction parameters lay on average 0.03 eV from those fitted to phase diagrams, usually above."}, "notes": ["The gap with spin–orbit coupling is HSE06's, less the 0.26 eV that the coupling takes from the end members' gaps in r²SCAN+rVV10, in proportion.", "HgTe's gap counts as negative, since its bands are inverted.", "The cell holds only 4 Hg atoms, so it is a rough stand-in for a random alloy, above all for the bowing.", "The distances are means over each shared site's 4 nearest atoms.", "The formation energy is relative to hcp Mg, solid Hg and trigonal Te."], "values": {"band_gap_eV": 2.64, "band_gap_with_spin_orbit_eV": 2.38, "gap_type": "direct", "valence_top_at": "Γ", "conduction_bottom_at": "Γ", "bowing_at_this_x_eV": 2.98, "end_members_gaps_in_this_structure_eV": {"HgTe": -0.09, "MgTe": 3.33}, "mixing_energy_meV_per_atom": 4.2, "interaction_parameter_eV_per_shared_site": 0.083, "formation_energy_eV_per_atom": -0.925, "density_g_per_cm3": 4.26, "volume_Å3_per_atom": 33.53, "volume_above_vegards_law_percent": -0.1, "mean_nearest_neighbour_distances_Å": {"Hg–Te": 2.84, "Mg–Te": 2.79}}, "structure": {"cell": {"a": 6.449}, "sites": [[{"Hg": 0.114, "Mg": 0.886}, "4a", 0, 0, 0], ["Te", "4c", 0.25, 0.25, 0.25]], "relaxed_in": "r²SCAN+rVV10", "starting_structure": "one between the relaxed HgTe and MgTe, both begun in the structure of HgTe, which is a measured one from the Crystallography Open Database"}, "ground_state": {"method": "r²SCAN+rVV10", "program": "dft", "energy_above_hull_meV_per_atom": 4}, "notes_on_the_results": {"notes": ["The structure is the supercell's average, in HgTe's symmetry, and the atoms lie up to 0.06 Å from its sites. A learned potential took the relaxation's first steps, and DFT finished it."]}, "run_times": {"this_property": ["r²SCAN+rVV10 single point, 4 runs (2 atoms): from 4 s to 6 s (both of those: 9×9×9 k-mesh, spin-polarised, light settings) on 4 vCPUs (AMD EPYC), summing to 21 s.", "r²SCAN+rVV10 relaxation, 2 runs (2 atoms): 9 s (11×11×11 k-mesh, 5 steps) and 10 s (15×15×15 k-mesh, 2 steps) on 4 vCPUs (AMD EPYC).", "r²SCAN+rVV10 single point with band energies, 3 runs (2 atoms, 9×9×9 k-mesh): from 4 s (bands at 2 k-points) to 10 s (bands at 332 k-points) on 4 vCPUs (AMD EPYC), summing to 20 s.", "r²SCAN+rVV10 single point with density of states (2 atoms, 2,000 k-points): 6 s on 4 vCPUs (AMD EPYC).", "r²SCAN+rVV10+SOC single point with density of states (2 atoms, 2,000 k-points): 9 s on 16 vCPUs (AMD EPYC).", "r²SCAN+rVV10+SOC single point with band energies (2 atoms, 2,000 k-points, bands at 8 k-points): 12 s on 4 vCPUs (AMD EPYC).", "The learned potential PET-MAD, first guess at the structure, which DFT may not use (2 atoms): 10 s on 4 vCPUs (AMD EPYC).", "r²SCAN+rVV10 single point, 4 runs (2 atoms): from 4 s (8×8×8 k-mesh) to 10 s (280 k-points) on 4 vCPUs (AMD EPYC), summing to 28 s.", "r²SCAN+rVV10 relaxation (2 atoms, 5×5×5 k-mesh, 4 steps): 7 s on 4 vCPUs (AMD EPYC).", "r²SCAN+rVV10 relaxation (70 atoms, 2×2×2 k-mesh, 4 steps): 74 s on 16 vCPUs (AMD EPYC).", "r²SCAN+rVV10 single point with band energies, 4 runs (2 atoms): from 4 s to 5 s (both of those: 35 k-points, bands at 2 k-points) on 4 vCPUs (AMD EPYC), summing to 19 s.", "r²SCAN+rVV10 single point with band energies (70 atoms, 1 k-point, bands at 1 k-point): 17 s on 16 vCPUs (AMD EPYC).", "The learned potential PET-MAD, relaxations of the shaken end members, with the choice of their supercell (70 atoms): 57 s on 4 vCPUs (AMD EPYC).", "HSE06 single point with band energies, 4 runs (2 atoms, bands at 2 k-points): from 5 s (4×4×4 k-mesh) to 12 s (6×6×6 k-mesh) on 16 vCPUs (AMD EPYC), summing to 34 s.", "icet and the learned potential PET-MAD, search for a special quasirandom structure, and its relaxation to start DFT from (70 atoms): 29 s on 4 vCPUs (Intel Xeon).", "r²SCAN+rVV10+SOC single point with band energies, 2 runs (2 atoms, 35 k-points, bands at 2 k-points): 7 to 9 s each on 4 vCPUs (AMD EPYC).", "HSE06 single point with unfolded bands (70 atoms, 1 k-point, bands at 1 k-point): 9.4 min on 32 vCPUs (AMD EPYC).", "Together these used 5.9 vCPU-hours.", "Of these, the runs added for a random alloy's supercell (methods run: r²SCAN+rVV10, a learned potential, HSE06, r²SCAN+rVV10+SOC) used 5.8 vCPU-hours.", "A calculation may also rest on runs that weren't added for it.", "Its runs, timed or not, include those on its pure end members."]}}